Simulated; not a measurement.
{"series": "β-Hydride elimination from NiPr2 in MH(NiPr2), in the gas", "what_changes": "the central atom, M", "about": "These values are gathered from the members' own records, and the series may have further members that aren't given here. A pair of members is compared in the methods that have both. The methods disagree on it if two put it in opposite orders, each by more than any stated margin, and it's otherwise too close to tell if one is within that margin. Signs are counted likewise. A percentage is null where the mean size is within the margin. Agreement between methods doesn't show that they're right.", "quantities": [{"quantity": "the reaction's enthalpy at 298 K, in kJ/mol", "methods_and_checks": ["Single points, in Gaussian bases, on PBE0-D3(BJ) structures, with shared vibrational and spin–orbit terms. CCSD(T) is in a triple-zeta basis, with MP2's correction to quadruple zeta. A member may never have been made. The check that follows covers only the members that are marked as within it. On 16 measured enthalpies of reductive elimination (of H2, CH4, SiH4 or a halogen, mostly from groups 13 and 14), ωB97M-V is off by a mean of 11 kJ/mol (3.7%), and passes the marks that were set beforehand."], "members": [{"member": "ZnH(NiPr2)", "ωB97M-V": 92.0, "PBE0-D3(BJ)": 100.7, "r²SCAN-D4": 98.6, "ωB97M(2)": 102.3, "CCSD(T)": 113.6}, {"member": "SeH(NiPr2)", "ωB97M-V": -11.5, "PBE0-D3(BJ)": -3.8, "r²SCAN-D4": -16.7, "ωB97M(2)": -9.4, "CCSD(T)": -12.9}, {"member": "TeH(NiPr2)", "ωB97M-V": 11.4, "PBE0-D3(BJ)": 18.8, "r²SCAN-D4": 6.0, "ωB97M(2)": 14.3, "CCSD(T)": 12.6}], "agreement": {"margin": 4.0, "all methods": {"on_each_member's_sign": {"agree": 2, "disagree": 0, "too_close_to_tell": 1}, "on_each_pair's_order": {"agree": 3, "disagree": 0}}, "PBE0-D3(BJ) against ωB97M-V": {"on_each_member's_sign": {"agree": 2, "disagree": 0, "too_close_to_tell": 1}, "on_each_pair's_order": {"agree": 3, "disagree": 0}, "mean_difference": 7.93, "mean_absolute_difference_as_percent_of_the_mean_size": 20.7, "mean_absolute_difference_in_changes_between_members_as_percent_of_their_mean_size": 1.3}, "r²SCAN-D4 against ωB97M-V": {"on_each_member's_sign": {"agree": 3, "disagree": 0}, "on_each_pair's_order": {"agree": 3, "disagree": 0}, "mean_difference": -1.33, "mean_absolute_difference_as_percent_of_the_mean_size": 15.0, "mean_absolute_difference_in_changes_between_members_as_percent_of_their_mean_size": 11.6}, "ωB97M(2) against ωB97M-V": {"on_each_member's_sign": {"agree": 3, "disagree": 0}, "on_each_pair's_order": {"agree": 3, "disagree": 0}, "mean_difference": 5.1, "mean_absolute_difference_as_percent_of_the_mean_size": 13.3, "mean_absolute_difference_in_changes_between_members_as_percent_of_their_mean_size": 7.9}, "CCSD(T) against ωB97M-V": {"on_each_member's_sign": {"agree": 3, "disagree": 0}, "on_each_pair's_order": {"agree": 3, "disagree": 0}, "mean_difference": 7.13, "mean_absolute_difference_as_percent_of_the_mean_size": 21.1, "mean_absolute_difference_in_changes_between_members_as_percent_of_their_mean_size": 22.2}}}]}